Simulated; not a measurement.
{"formula": "CdBeO2", "space_group": "Pna2_1", "property": "lattice thermal conductivity", "of": {"temperature_K": 600}, "method": {"name": "the phonons' Boltzmann equation with three-phonon, four-phonon and isotope scattering, and wave-like tunnelling between branches, on forces from r²SCAN", "program": "The DFT code, phono3py 4.13 and FourPhonon 1.3, with our own scripts for the force constants", "known_error": "In our test of r²SCAN near 300 K on 44 crystals that are bonded in three dimensions, it lay typically 13% above single crystals' measured values and 50% above polycrystals', and one in ten was off by a factor of 2."}, "notes": ["The crystal is taken as perfectly ordered, and any mixing of its elements on one kind of site, as in a solid solution, would usually lower the conductivity, and greatly if their masses differ widely.", "The conductivity is a mean over directions, for the perfect lattice as it is at 0 K, whether or not that survives to this temperature.", "The force constants were fitted to the forces in 86 randomly displaced supercells, with Born charges found by perturbation theory with r²SCAN.", "The strongest bonds set the cubic forces' share, which says little of a loosely held atom.", "The carriers' medians are weighted by the heat that each mode carries, and that of the free path needn't be the product of the other two. These medians follow whichever modes still carry the heat, so more scattering can raise them.", "Branches are counted from the lowest at each wavevector.", "The phonons' mesh has 441 wavevectors, and a listed mode's share of the heat is that of all its equivalent wavevectors together. The modes nearest Γ also stand for the longer waves that the mesh misses, so their shares, and those of the lowest frequencies, depend on the mesh.", "Tunnelling between branches is in the conductivity, and is left out of the shares of the heat and of the medians.", "Wavevectors q are in the reciprocal axes of the conventional cell.", "The remaining notes are on the crystal's structure and ground state.", "The gap of an oxide of Zn, Cd, In or tetravalent Sn in r²SCAN is often half the real one."], "values": {"conductivity_W_per_m_K": 3.8, "conductivity_by_axis_W_per_m_K": {"a": 3.3, "b": 4.2, "c": 4.1}, "isotopically_pure_conductivity_W_per_m_K": 3.9, "conductivity_in_100_nm_grains_W_per_m_K": 3.0, "conductivity_by_axis_within_one_100_nm_grain_W_per_m_K": {"a": 2.7, "b": 3.2, "c": 3.2}, "frequency_below_which_heat_is_carried_in_100_nm_grains_cm-1": {"50%": 76, "90%": 454}, "percent_of_heat_by_the_lowest_three_branches_in_100_nm_grains": 53, "lattice_thermal_diffusivity_mm2_per_s": 1.1, "isochoric_heat_capacity_MJ_per_m3_K": 3.55, "heat_carriers": {"median_free_path_nm": 22, "median_speed_km_per_s": 2.5, "median_lifetime_ps": 8.6, "percent_of_heat_capacity_that_carries_half_the_heat": 0.49}, "frequency_below_which_heat_is_carried_cm-1": {"50%": 63, "90%": 392}, "percent_of_heat_by_frequency_cm-1": {"0 to 100": 72, "100 to 200": 10, "200 to 300": 3, "300 to 400": 6, "400 to 500": 4, "500 to 600": 2, "over 600": 3}, "percent_of_heat_by_branch": {"1": 22, "2": 20, "3": 22, "4": 2, "5": 5, "6": 2, "7 to 48": 27}, "modes_that_carry_the_most_heat": [{"branch": 3, "at": "q = (0, 1/7, 0)", "equivalent_wavevectors": 2, "frequency_cm-1": 45, "speed_km_per_s": 5.7, "lifetime_ps": 28, "percent_of_heat": 5.4}, {"branch": 3, "at": "q = (0, 1/7, 1/9)", "equivalent_wavevectors": 4, "frequency_cm-1": 65, "speed_km_per_s": 5.4, "lifetime_ps": 11, "percent_of_heat": 3.5}, {"branch": 3, "at": "q = (0, 0, 1/9)", "equivalent_wavevectors": 2, "frequency_cm-1": 51, "speed_km_per_s": 6.4, "lifetime_ps": 13, "percent_of_heat": 3.1}, {"branch": 2, "at": "q = (0, 0, 1/9)", "equivalent_wavevectors": 2, "frequency_cm-1": 24, "speed_km_per_s": 3.2, "lifetime_ps": 47, "percent_of_heat": 2.9}, {"branch": 1, "at": "q = (0, 0, 1/9)", "equivalent_wavevectors": 2, "frequency_cm-1": 19, "speed_km_per_s": 2.5, "lifetime_ps": 72, "percent_of_heat": 2.7}, {"branch": 1, "at": "q = (1/7, 0, 0)", "equivalent_wavevectors": 2, "frequency_cm-1": 26, "speed_km_per_s": 2.7, "lifetime_ps": 44, "percent_of_heat": 2.5}, {"branch": 3, "at": "q = (1/7, 1/7, 0)", "equivalent_wavevectors": 4, "frequency_cm-1": 69, "speed_km_per_s": 4.8, "lifetime_ps": 8.7, "percent_of_heat": 2.4}, {"branch": 1, "at": "q = (0, 1/7, 0)", "equivalent_wavevectors": 2, "frequency_cm-1": 26, "speed_km_per_s": 3.4, "lifetime_ps": 35, "percent_of_heat": 2.4}], "heat_capacity_weighted_anharmonic_linewidth_percent_of_frequency": 3.7, "cubic_forces_at_classical_thermal_displacements_percent_of_harmonic": 23, "four_phonon_percent_of_heat_carrying_phonons_scattering": 12, "tunnelling_percent_of_conductivity": 20}, "structure": {"cell": {"a": 5.225, "b": 6.414, "c": 5.013}, "sites": [["Cd", "4a", 0.0908, 0.1221, 0], ["Be", "4a", 0.0632, 0.6252, 0.0069], ["O", "4a", 0.0272, 0.5759, 0.3282], ["O", "4a", 0.1252, 0.1712, 0.4382]], "relaxed_in": "r²SCAN", "starting_structure": "a calculated one from the Alexandria database"}, "ground_state": {"method": "r²SCAN", "program": "dft", "energy_above_hull_meV_per_atom": 90, "magnetic_order": "none"}, "notes_on_the_results": {"notes": ["The conductivity would be 12% higher without four-phonon scattering, and unchanged in the relaxation-time approximation.", "Our own correction for the longest sound waves, which phono3py's mesh samples poorly, gives 14% of the conductivity.", "The grains' walls are taken to scatter every phonon. The conductivity in grains includes 0.75 W/(m K) of tunnelling, which was calculated again with the walls' scattering added to the modes' widths. The values by axis within one grain include tunnelling.", "Tunnelling isn't calculated again for the mean values without four-phonon scattering and with one isotope of each element, but is held at 0.75 W/(m K).", "By the fitted force constants, the lowest optical mode at Γ is 81 cm⁻¹, moving the atoms mostly along a, with 94% of its kinetic energy on Cd; and the lowest mode of the waves that double the cell, at q = (1/2, 0, 0), is 56 cm⁻¹, with 87% of its kinetic energy on Cd and 12% on O. A mode can be low because its atoms are heavy, so these shares needn't show which atom is held most loosely.", "A separate calculation of its harmonic spectrum, by frozen waves, found no imaginary mode at its own wavevectors."]}, "run_times": {"this_property": ["Drawing of randomly displaced supercells: 2 s on 4 vCPUs (AMD EPYC).", "r²SCAN single point, 90 runs: from 8 s (48 atoms, 12 k-points) to 24 s (80 atoms, 18 k-points) on 16 vCPUs (AMD EPYC), summing to 20 min.", "r²SCAN DFPT permittivity and Born charges with their ground state (16 atoms, 96 k-points, further k-points of its own for the field's response): 36 s on 16 vCPUs (AMD EPYC).", "phono3py and FourPhonon, phonon Boltzmann transport with three-phonon scattering and randomly sampled four-phonon processes, after a fit of force constants to given forces (16 atoms, 441 three-phonon q-points): 4.3 min on 16 vCPUs (AMD EPYC).", "Together these used 6.7 vCPU-hours."]}}